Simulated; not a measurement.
{"formula": "SrCeO3", "space_group": "Pnma", "property": "orbital make-up of the electronic states", "method": {"name": "r²SCAN, with Löwdin's projections of the states", "program": "our DFT code", "known_error": "In our tests on 61 crystals, our DFT code and VASP agreed within 0.05 eV on a centre and 1 point on a share nine times in ten, but another choice of orbitals often changes a share by 10 to 60% of itself, and typically moves a centre by 0.1 eV, or by 0.3 for an early metal's d and 0.7 for a metal's p."}, "notes": ["Our DFT code projects the states on free atoms' orbitals, made orthogonal by Löwdin's method, and our own script averages over energy, so counts and shares are approximate.", "A shell's centre is the mean energy of the middle 80% of its filled states, over all its element's atoms, and its marks are the means around their 10% and 90% points. Its count includes its share of the bonds, so a formally empty shell has one too.", "What a shell has below the lowest energy that is counted, as in the 2s bands of N, O and F, is left out, so its count can be short.", "Energies are from the valence-band top, and states are counted down to −12 eV. A shell may have gaps between its marks, so its centre is a mean and needn't be a level. Weight in a distant band can pull a mark far out, and the centre too.", "The shares of the highest filled and the lowest empty state are means over any states that are degenerate with them. Those within 0.3 eV can differ, since a flatter band nearby can outweigh that state.", "The rest of the states lies in shells that aren't named, such as most elements' outer s, or in no orbital, as between the atoms. Most metals' empty p shells aren't projected on, so their neighbours' counts and shares take in part of that weight.", "The empty d shell of Sr is projected on for the shares, and not for the counts.", "The d shells of Sr and Ce are wide enough to take in part of the neighbours' states, so their weight in the filled states can be too high.", "These states are calculated without spin–orbit coupling, which would split Ce 4f.", "The remaining notes are on the crystal's structure and ground state.", "The gap in r²SCAN is typically 20 to 30% too narrow, by our tests."], "caution": "The crystal's structure or ground state is in some doubt; see the notes after the results.", "structure": {"cell": {"a": 6.172, "b": 8.599, "c": 6.008}, "sites": [["Sr", "4c", 0.0479, 0.25, 0.4864], ["Ce", "4a", 0, 0, 0], ["O", "4c", 0.4542, 0.25, 0.6083], ["O", "8d", 0.2015, 0.5585, 0.7009]], "relaxed_in": "r²SCAN", "starting_structure": "a calculated one from the Materials Project"}, "values": {"filled_shells": {"Ce 5d": {"electrons_per_atom": 1.5, "centre_eV": -2.14, "lower_mark_eV": -2.8, "upper_mark_eV": -1.1}, "Ce 4f": {"electrons_per_atom": 0.9, "centre_eV": -0.83, "lower_mark_eV": -1.8, "upper_mark_eV": -0.2}, "O 2p": {"electrons_per_atom": 4.9, "centre_eV": -1.29, "lower_mark_eV": -2.5, "upper_mark_eV": -0.3}}, "shares_within_0.3_eV_of_the_valence_band_top_percent": {"O 2p": 77, "Ce 4f": 13, "Sr 4d": 2, "Ce 5d": 1, "the rest": 7}, "shares_within_0.3_eV_of_the_conduction_band_bottom_percent": {"Ce 4f": 98, "O 2p": 1}, "shares_of_the_highest_filled_state_percent": {"O 2p": 77, "Ce 4f": 13, "Sr 4d": 1, "the rest": 9}, "shares_of_the_lowest_empty_state_percent": {"Ce 4f": 99}}, "ground_state": {"method": "r²SCAN", "program": "our DFT code", "energy_above_hull_meV_per_atom": 21, "magnetic_order": "none"}, "notes_on_the_results": {"notes": ["The remaining notes are on the crystal's structure and ground state.", "Learned potentials relaxed some other structures of this formula and put them higher, and DFT didn't calculate them, so one may still be lower."]}, "run_times": {"this_property": ["Our DFT code, r²SCAN single point with density of states, 2 runs (20 atoms, 48 k-points, 567-point k-mesh for the density of states): 33 to 34 s each on 16 vCPUs (AMD EPYC).", "Of these, the runs added for the analysis of the shells (methods run: r²SCAN) used 8.8 vCPU-minutes.", "Of these, the runs added for the analysis of the band edges (methods run: r²SCAN) used 9.1 vCPU-minutes.", "A calculation may also rest on runs that weren't added for it."]}}